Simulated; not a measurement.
{"formula": "CsCuIBr6", "space_group": "P1", "property": "refractive index and optical absorption", "method": {"name": "r²SCAN+rVV10 by independent particles, moved to HSE06's gap, without excitons, local fields, phonons or spin–orbit coupling", "program": "dft", "known_error": "We have no test on magnets, and in our tests on 54 other crystals with direct gaps over 1.2 eV, it missed the refractive index measured below the gap by 3% on average."}, "notes": ["Spin–orbit coupling, which is left out, narrows the band gap by an estimated 0.05 eV, and may move the onsets by as much.", "The onsets share the error of HSE06's gap. In our tests on 44 magnetic insulators of 3d metals, HSE06 missed the measured gap, mostly an edge of absorption, by 0.7 eV on average, and was usually too wide.", "The remaining notes are on the crystal's structure and ground state.", "Without a U, the gap in r²SCAN+rVV10 of a compound with moments on an open d shell can be several times too narrow.", "r²SCAN+rVV10 can choose the wrong magnetic order, or give one to a crystal that really has none."], "caution": "Some of these results are doubtful; see the notes after them.", "values": {"refractive_index_at_long_wavelengths": 2.23, "electronic_permittivity": 4.95, "refractive_index_at_589_nm": 2.66, "refractive_index_at_589_nm_by_polarisation": {"at 43° from c": 2.0, "at 39° from b": 2.77, "at 48° from c": 3.11}, "birefringence_at_long_wavelengths": 0.759, "birefringence_at_589_nm": 1.109, "abbe_number": null, "onset_of_direct_absorption_at_1_per_μm_eV": 2.07, "onset_above_band_gap_eV": 0.04, "onset_of_direct_absorption_at_10_per_μm_eV": 3.04, "direct_absorption_at_589_nm_per_μm": 4.8, "efficiency_of_an_ideal_solar_cell_0.5_μm_thick_by_direct_absorption_percent": 20.3}, "structure": {"cell": {"a": 6.02, "b": 6.665, "c": 8.553, "alpha": 93.71, "beta": 84.17, "gamma": 69.19}, "sites": [["Cs", "1a", 0, 0, 0], ["Cu", "1a", 0.5094, 0.6808, 0.2894], ["I", "1a", 0.3465, 0.3999, 0.6205], ["Br", "1a", 0.1525, 0.7868, 0.496], ["Br", "1a", 0.4563, 1.0275, 0.2306], ["Br", "1a", 0.5051, 0.5192, 0.035], ["Br", "1a", 0.5448, 0.0243, 0.7273], ["Br", "1a", 0.7677, 0.3794, 0.3985], ["Br", "1a", 0.9453, 0.4892, 0.8107]], "relaxed_in": "r²SCAN+rVV10", "starting_structure": "a calculated one from the Alexandria database"}, "ground_state": {"method": "r²SCAN+rVV10", "program": "dft", "energy_above_hull_meV_per_atom": 62, "magnetic_order": "antiferromagnetic"}, "notes_on_the_results": {"notes": ["Every transition is moved up by 1.19 eV, which makes the least direct gap 2.07 eV, as in HSE06. The band gap in HSE06 is 2.02 eV, and without phonons nothing is absorbed between the two.", "The transition across r²SCAN+rVV10's least direct gap is weak: its Kane energy 2|p|²/m is 0.01 eV, as a mean over polarisations. The first transition at that point whose mean Kane energy is 1 eV or more lies 2.54 eV higher.", "The polarisations' onsets lie close together: their spread, from where one reaches 1 per μm to where all do, is 0.06 eV.", "Up to 9 eV, the mean ε₂, smoothed by 0.1 eV, has peaks of 1.2 at 2.5 eV, 9.8 at 3.4 eV and 6.4 at 4.5 eV.", "Light of 589 nm lies above the direct gap, so the index there is the real part of a complex one, which we haven't tested and which can change fast with the wavelength. The mean index rises by 0.0516 from 656 to 486 nm, for an Abbe number of 32.0, which doesn't count, since the crystal absorbs at or near those wavelengths.", "Sunlight (AM1.5G) offers 14.1 mA/cm² above the band gap of 2.02 eV, of which a film 500 nm thick on a mirror, with no reflection at its front, absorbs 12.8. With only the radiative loss of a perfect absorber with that gap, a film's efficiency would be 20.3%. That is as uncertain as the absorption near the edge.", "The shift exceeds the gap that it corrects, so the strength of the absorption near the edge is uncertain. Where that absorption is strong, the index is uncertain too, even at long wavelengths. In a magnet one shift for all transitions is crude, and those within an ion's own shell, which colour many such crystals, are missing. Local fields, which are strong in a molecule or a molecular ion, would lower the index most along its bonds, and can halve the birefringence. If p, d or f levels of I form a band edge, spin–orbit coupling mixes them, which can brighten a weak or forbidden transition, though not one that parity forbids."]}, "run_times": {"this_property": ["HSE06 single point with band energies (18 atoms, 12 k-points, bands at 9 k-points, spin-polarised): 2.2 min on 32 vCPUs (AMD EPYC).", "r²SCAN+rVV10 single point with independent-particle optics (18 atoms, 60 k-points, 30-point k-mesh for the optics, 195 bands, k·p interpolation between the k-points, spin-polarised): 3.5 min on 16 vCPUs (Intel Xeon).", "r²SCAN+rVV10 single point with independent-particle optics (18 atoms, 60 k-points, 1 k-point for the optics, 31 empty bands, spin-polarised): 1.9 min on 16 vCPUs (Intel Xeon).", "Together these used 2.6 vCPU-hours."]}}